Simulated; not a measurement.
{"series": "Wurtzites with 24 Mg on cation sites, in a cell of 48 formula units, stress-free", "what_changes": "the host", "about": "These values are gathered from the members' own records, and the series may have further members that aren't given here. A pair of members is compared in the methods that have both. The methods disagree on it if two put it in opposite orders, each by more than any stated margin, and it's otherwise too close to tell if one is within that margin. Signs are counted likewise. A percentage is null where the mean size is within the margin. Agreement between methods doesn't show that they're right.", "quantities": [{"quantity": "the rock salt phase's energy over the wurtzite phase's, in meV per formula unit", "methods_and_checks": ["DFT, from structures that the learned potential PET-MAD proposed. Each semilocal functional has its own relaxations, and any other method is a single point on those of r²SCAN+rVV10. Rock salt's cations are always quasi-random. The nearest checks against measurements follow, for r²SCAN+rVV10. The dopant's share past which rock salt is lower than wurtzite, against where it first appears in films: 33% off on 4 values (mark 25%). This missed our marks. It's 49% against 35 to 40% in AlScN, 37% against 58% in ZnMgO, and 19% against 30% in AlCrN."], "members": [{"member": "ZnO", "r²SCAN+rVV10": -54.2, "r²SCAN": -7.3, "PBEsol": -4.0, "LDA": -33.4, "HSE06": 40.6}, {"member": "BeO", "note": "No value, as the rock salt phase distorted past our own limit of 0.40 Å rms."}, {"member": "ZnS", "r²SCAN+rVV10": 225.8, "r²SCAN": 284.1, "PBEsol": 201.0, "LDA": 194.6, "HSE06": 299.4}], "agreement": {"margin": 2.0, "all methods": {"on_each_member's_sign": {"agree": 1, "disagree": 1}, "on_each_pair's_order": {"agree": 1, "disagree": 0}}, "r²SCAN against r²SCAN+rVV10": {"on_each_member's_sign": {"agree": 2, "disagree": 0}, "on_each_pair's_order": {"agree": 1, "disagree": 0}, "mean_difference": 52.6, "mean_absolute_difference_as_percent_of_the_mean_size": 37.6, "mean_absolute_difference_in_changes_between_members_as_percent_of_their_mean_size": 4.1}, "PBEsol against r²SCAN+rVV10": {"on_each_member's_sign": {"agree": 2, "disagree": 0}, "on_each_pair's_order": {"agree": 1, "disagree": 0}, "mean_difference": 12.7, "mean_absolute_difference_as_percent_of_the_mean_size": 26.8, "mean_absolute_difference_in_changes_between_members_as_percent_of_their_mean_size": 26.8}, "LDA against r²SCAN+rVV10": {"on_each_member's_sign": {"agree": 2, "disagree": 0}, "on_each_pair's_order": {"agree": 1, "disagree": 0}, "mean_difference": -5.2, "mean_absolute_difference_as_percent_of_the_mean_size": 18.6, "mean_absolute_difference_in_changes_between_members_as_percent_of_their_mean_size": 18.6}, "HSE06 against r²SCAN+rVV10": {"on_each_member's_sign": {"agree": 1, "disagree": 1}, "on_each_pair's_order": {"agree": 1, "disagree": 0}, "mean_difference": 84.2, "mean_absolute_difference_as_percent_of_the_mean_size": 60.1, "mean_absolute_difference_in_changes_between_members_as_percent_of_their_mean_size": 7.6}}}, {"quantity": "the wurtzite phase's gap, in eV", "methods_and_checks": ["DFT, from structures that the learned potential PET-MAD proposed. Each semilocal functional has its own relaxations, and any other method is a single point on those of r²SCAN+rVV10. The gap counts a defect's level. The nearest checks against measurements follow. The HSE06 gap, against AlScN, AlBN, AlYN and ZnMgO films: 12% off on 13 values (mark 10%); the changes are 39% off; 7 of 8 go the right way. This missed our marks."], "members": [{"member": "ZnO", "r²SCAN+rVV10": 2.44, "r²SCAN": 2.48, "PBEsol": 1.86, "LDA": 1.98, "HSE06": 3.71}, {"member": "BeO", "r²SCAN+rVV10": 5.15, "r²SCAN": 5.18, "PBEsol": 4.3, "LDA": 4.53, "HSE06": 6.19}, {"member": "ZnS", "r²SCAN+rVV10": 3.34, "r²SCAN": 3.35, "PBEsol": 2.66, "LDA": 2.69, "HSE06": 3.96}], "agreement": {"margin": 0.03, "all methods": {"on_each_member's_sign": {"agree": 3, "disagree": 0}, "on_each_pair's_order": {"agree": 3, "disagree": 0}}, "r²SCAN against r²SCAN+rVV10": {"on_each_member's_sign": {"agree": 3, "disagree": 0}, "on_each_pair's_order": {"agree": 3, "disagree": 0}, "mean_difference": 0.0267, "mean_absolute_difference_as_percent_of_the_mean_size": 0.7, "mean_absolute_difference_in_changes_between_members_as_percent_of_their_mean_size": 1.1}, "PBEsol against r²SCAN+rVV10": {"on_each_member's_sign": {"agree": 3, "disagree": 0}, "on_each_pair's_order": {"agree": 3, "disagree": 0}, "mean_difference": -0.703, "mean_absolute_difference_as_percent_of_the_mean_size": 19.3, "mean_absolute_difference_in_changes_between_members_as_percent_of_their_mean_size": 10.0}, "LDA against r²SCAN+rVV10": {"on_each_member's_sign": {"agree": 3, "disagree": 0}, "on_each_pair's_order": {"agree": 3, "disagree": 0}, "mean_difference": -0.577, "mean_absolute_difference_as_percent_of_the_mean_size": 15.8, "mean_absolute_difference_in_changes_between_members_as_percent_of_their_mean_size": 7.0}, "HSE06 against r²SCAN+rVV10": {"on_each_member's_sign": {"agree": 3, "disagree": 0}, "on_each_pair's_order": {"agree": 3, "disagree": 0}, "mean_difference": 0.977, "mean_absolute_difference_as_percent_of_the_mean_size": 26.8, "mean_absolute_difference_in_changes_between_members_as_percent_of_their_mean_size": 24.0}}}, {"quantity": "the barrier to uniform reversal by the layered hexagonal structure, in meV per formula unit", "methods_and_checks": ["DFT, from structures that the learned potential PET-MAD proposed. Each semilocal functional has its own relaxations, and any other method is a single point on those of r²SCAN+rVV10. A barrier is its top over the starting state, so it leaves out the larger climb from any lower structure on the way. Barriers have no measured values. The nearest checks against measurements follow, for r²SCAN+rVV10. The steepest slope of a uniform reversal's energy against its polarisation, in stress-free cells, against alloy films' coercive fields: 4.0 times as large on 9 values (mark 50%). This missed our marks. In clamped AlScN it's 6 times. Films switch by nuclei and moving walls. That slope's relative changes, against those of coercive fields: the changes are 39% off; 12 of 14 go the right way. This met our marks."], "members": [{"member": "ZnO", "r²SCAN+rVV10": 31.0, "r²SCAN": 37.6, "PBEsol": 35.4, "LDA": 31.7, "HSE06": 45.4}, {"member": "BeO", "note": "No value, as the reversed state had 1 of its 24 columns turn back."}, {"member": "ZnS", "r²SCAN+rVV10": 202.6, "r²SCAN": 211.8, "PBEsol": 180.2, "LDA": 188.7, "HSE06": 205.1}], "agreement": {"margin": 2.0, "all methods": {"on_each_member's_sign": {"agree": 2, "disagree": 0}, "on_each_pair's_order": {"agree": 1, "disagree": 0}}, "r²SCAN against r²SCAN+rVV10": {"on_each_member's_sign": {"agree": 2, "disagree": 0}, "on_each_pair's_order": {"agree": 1, "disagree": 0}, "mean_difference": 7.9, "mean_absolute_difference_as_percent_of_the_mean_size": 6.8, "mean_absolute_difference_in_changes_between_members_as_percent_of_their_mean_size": 1.5}, "PBEsol against r²SCAN+rVV10": {"on_each_member's_sign": {"agree": 2, "disagree": 0}, "on_each_pair's_order": {"agree": 1, "disagree": 0}, "mean_difference": -9.0, "mean_absolute_difference_as_percent_of_the_mean_size": 11.5, "mean_absolute_difference_in_changes_between_members_as_percent_of_their_mean_size": 15.6}, "LDA against r²SCAN+rVV10": {"on_each_member's_sign": {"agree": 2, "disagree": 0}, "on_each_pair's_order": {"agree": 1, "disagree": 0}, "mean_difference": -6.6, "mean_absolute_difference_as_percent_of_the_mean_size": 6.3, "mean_absolute_difference_in_changes_between_members_as_percent_of_their_mean_size": 8.5}, "HSE06 against r²SCAN+rVV10": {"on_each_member's_sign": {"agree": 2, "disagree": 0}, "on_each_pair's_order": {"agree": 1, "disagree": 0}, "mean_difference": 8.45, "mean_absolute_difference_as_percent_of_the_mean_size": 7.2, "mean_absolute_difference_in_changes_between_members_as_percent_of_their_mean_size": 6.9}}}, {"quantity": "the barrier on the lowest free path found, in meV per formula unit", "methods_and_checks": ["DFT, from structures that the learned potential PET-MAD proposed. Each semilocal functional has its own relaxations, and any other method is a single point on those of r²SCAN+rVV10. A barrier is its top over the starting state, so it leaves out the larger climb from any lower structure on the way. On a free path the rows of atoms needn't reverse in step, so its barrier depends on the cell's size. The main method is r²SCAN+rVV10. The other methods have only the saddle that is highest in the main one. Barriers have no measured values. The nearest checks against measurements follow, for r²SCAN+rVV10. The steepest slope of a uniform reversal's energy against its polarisation, in stress-free cells, against alloy films' coercive fields: 4.0 times as large on 9 values (mark 50%). This missed our marks. In clamped AlScN it's 6 times. Films switch by nuclei and moving walls. That slope's relative changes, against those of coercive fields: the changes are 39% off; 12 of 14 go the right way. This met our marks."], "members": [{"member": "ZnO", "note": "Its rows are in step at its top.", "r²SCAN+rVV10": 31.0, "r²SCAN": 37.5, "PBEsol": 35.3, "LDA": 31.6, "HSE06": 45.2}, {"member": "BeO", "note": "No value, for a reason that its own record gives."}, {"member": "ZnS", "r²SCAN+rVV10": 67.9, "r²SCAN": 63.3, "PBEsol": 62.0, "LDA": 67.9, "HSE06": 59.0}], "agreement": {"margin": 2.0, "all methods": {"on_each_member's_sign": {"agree": 2, "disagree": 0}, "on_each_pair's_order": {"agree": 1, "disagree": 0}}, "r²SCAN against r²SCAN+rVV10": {"on_each_member's_sign": {"agree": 2, "disagree": 0}, "on_each_pair's_order": {"agree": 1, "disagree": 0}, "mean_difference": 0.95, "mean_absolute_difference_as_percent_of_the_mean_size": 11.2, "mean_absolute_difference_in_changes_between_members_as_percent_of_their_mean_size": 30.1}, "PBEsol against r²SCAN+rVV10": {"on_each_member's_sign": {"agree": 2, "disagree": 0}, "on_each_pair's_order": {"agree": 1, "disagree": 0}, "mean_difference": -0.8, "mean_absolute_difference_as_percent_of_the_mean_size": 10.3, "mean_absolute_difference_in_changes_between_members_as_percent_of_their_mean_size": 27.6}, "LDA against r²SCAN+rVV10": {"on_each_member's_sign": {"agree": 2, "disagree": 0}, "on_each_pair's_order": {"agree": 1, "disagree": 0}, "mean_difference": 0.3, "mean_absolute_difference_as_percent_of_the_mean_size": 0.6, "mean_absolute_difference_in_changes_between_members_as_percent_of_their_mean_size": 1.6}, "HSE06 against r²SCAN+rVV10": {"on_each_member's_sign": {"agree": 2, "disagree": 0}, "on_each_pair's_order": {"agree": 1, "disagree": 0}, "mean_difference": 2.65, "mean_absolute_difference_as_percent_of_the_mean_size": 23.4, "mean_absolute_difference_in_changes_between_members_as_percent_of_their_mean_size": 62.6}}}, {"quantity": "the polarisation that reverses by the layered hexagonal structure, in μC/cm²", "methods_and_checks": ["DFT, from structures that the learned potential PET-MAD proposed. Each semilocal functional has its own relaxations, and any other method is a single point on those of r²SCAN+rVV10. The nearest checks against measurements follow, for r²SCAN+rVV10. The polarisation, against the remanent one of AlScN, AlBN, AlYN, AlGdN, GaScN and ZnMgO films: 7% off on 15 values (mark 10%); the changes are 37% off; 6 of 6 go the right way. This met our marks."], "members": [{"member": "ZnO", "r²SCAN+rVV10": 80.6, "r²SCAN": 80.6, "PBEsol": 80.6, "LDA": 82.7}, {"member": "BeO", "note": "No value, as the reversed state had 1 of its 24 columns turn back."}, {"member": "ZnS", "r²SCAN+rVV10": 59.5, "r²SCAN": 59.1, "PBEsol": 59.5, "LDA": 60.9}], "agreement": {"margin": 0.3, "all methods": {"on_each_member's_sign": {"agree": 2, "disagree": 0}, "on_each_pair's_order": {"agree": 1, "disagree": 0}}, "r²SCAN against r²SCAN+rVV10": {"on_each_member's_sign": {"agree": 2, "disagree": 0}, "on_each_pair's_order": {"agree": 1, "disagree": 0}, "mean_difference": -0.2, "mean_absolute_difference_as_percent_of_the_mean_size": 0.3, "mean_absolute_difference_in_changes_between_members_as_percent_of_their_mean_size": 1.9}, "PBEsol against r²SCAN+rVV10": {"on_each_member's_sign": {"agree": 2, "disagree": 0}, "on_each_pair's_order": {"agree": 1, "disagree": 0}, "mean_difference": 0.0, "mean_absolute_difference_as_percent_of_the_mean_size": 0.0, "mean_absolute_difference_in_changes_between_members_as_percent_of_their_mean_size": 0.0}, "LDA against r²SCAN+rVV10": {"on_each_member's_sign": {"agree": 2, "disagree": 0}, "on_each_pair's_order": {"agree": 1, "disagree": 0}, "mean_difference": 1.75, "mean_absolute_difference_as_percent_of_the_mean_size": 2.5, "mean_absolute_difference_in_changes_between_members_as_percent_of_their_mean_size": 3.3}}}]}